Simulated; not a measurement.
{"formula": "CoIrS4", "space_group": "P2_1/c", "property": "magnetic moments under pressure", "method": {"name": "r²SCAN, from cells of slightly less and more volume with the shape and atoms relaxed, at 0 K", "program": "dft", "known_error": "In our tests of r²SCAN on three strongly magnetic metals, the net moment's fall with pressure was within 12% of the measured one in two of them, but three times too small in YFe₂, and in 29 crystals whose d ln m/d ln V was 1 or more, another meta-GGA found no magnetic order in half, and typically differed by a factor of two in the rest."}, "notes": ["The values leave out spin–orbit coupling.", "The remaining notes are on the crystal's structure and ground state.", "Without a U, r²SCAN can turn an insulating sulfide or selenide with moments into a metal, as r²SCAN did GaV₄S₈ in our tests, though most such metals had no gap in HSE06 either.", "r²SCAN can give a metal moments that are too large, or that the real one lacks, and can choose the wrong order."], "structure": {"cell": {"a": 5.655, "b": 5.635, "c": 5.634, "beta": 89.89}, "sites": [["Co", "2a", 0, 0, 0], ["Ir", "2d", 0.5, 0, 0.5], ["S", "4e", 0.1072, 0.11, 0.389], ["S", "4e", 0.3836, 0.613, 0.3871]], "relaxed_in": "r²SCAN", "starting_structure": "a calculated one from the Alexandria database"}, "values": {"log_moment_slope_with_log_volume": 0.26, "hydrostatic_bulk_modulus_GPa": 137}, "ground_state": {"method": "r²SCAN", "program": "dft", "energy_above_hull_meV_per_atom": 20, "magnetic_order": "ferromagnetic"}, "notes_on_the_results": {"notes": ["With 2% less and more volume (steps of 0.02 in ln V), and the shape and atoms relaxed, in the same magnetic order, the pressure changes by +2.87 and −2.60 GPa, which is a bulk modulus of 137 GPa. Each 1% of volume changes a by 0.35%, b by 0.33% and c by 0.33%, and the angles too.", "The integral of the spin density's size, which is 0.35 μB per atom, changes by −0.48% when squeezed and by +0.58% when stretched, so d ln m/d ln V is 0.26. The net moment changes by −0.006 and +0.009 μB per formula unit."]}, "run_times": {"this_property": ["r²SCAN relaxation in a fixed cell, 7 runs (12 atoms, 490 k-points, spin-polarised): from 35 s (1 step) to 1.9 min (4 steps) on 16 vCPUs (Intel Xeon), summing to 8.0 min."]}}